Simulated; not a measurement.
{"formula": "Ag2Cu2Cl5", "space_group": "P2_1/m", "property": "magnetic ground state among collinear orders", "method": {"name": "r²SCAN+U+rVV10 (U = 3 eV on Cu)", "program": "dft", "known_error": "It can choose the wrong order, or give one to a crystal that really has none, and on three antiferromagnets of divalent Cu in our tests, r²SCAN with a U made the strongest coupling 1.3 to 1.9 times the measured one. Its competing phases and elements may have used any of our builds. Put on one zero, their energies agreed within 0.13 meV per atom in nine of ten, but about one magnetic run in fifty ended in another state."}, "notes": ["The moments are spins alone, and a site's is that within a sphere whose radius is about 0.4 of its atom's shortest bond.", "A label such as Ag2 counts that element's sites, in the structure's order.", "With a U, an order of the d orbitals can distort a crystal far more than it really does."], "caution": "Some of these results are doubtful; see the notes after them.", "values": {"magnetic_order": "antiferromagnetic", "kind_of_order_is_decided_in_this_method": true, "net_moment_μB_per_formula_unit": 0.0, "site_moments_μB": {"Ag2": [0.03, -0.03], "Cu": [0.29, -0.29], "Cl4": [0.04, -0.04], "Cl3": [0.07, -0.07]}, "list_of_orders_from_another_structure_or_filling": [{"order": "the ground state's order (spins opposed in half of the Cu–Cu pairs at 3.53 Å, 1/4 at 3.90 Å, half at 5.47 Å and none at 6.45 Å)", "energy_meV_per_magnetic_atom": -9.0}, {"order": "parallel spins", "energy_meV_per_magnetic_atom": 0}, {"order": "spins opposed in none of the Cu–Cu pairs at 3.53 Å, all at 3.90 Å, all at 5.47 Å and all at 6.45 Å", "energy_meV_per_magnetic_atom": 0.0}, {"order": "spins opposed in none of the Cu–Cu pairs at 3.53 Å, none at 3.90 Å, none at 5.47 Å and all at 6.45 Å", "energy_meV_per_magnetic_atom": 0.4}]}, "structure": {"cell": {"a": 6.445, "b": 7.056, "c": 8.77, "beta": 110.25}, "sites": [["Ag", "2e", 0.3169, 0.25, 0.1615], ["Ag", "2e", 0.6534, 0.25, 0.977], ["Cu", "4f", 0.0063, 0.0461, 0.6958], ["Cl", "2a", 0, 0, 0], ["Cl", "2e", 0.1392, 0.25, 0.3966], ["Cl", "2e", 0.7356, 0.25, 0.6123], ["Cl", "4f", 0.3689, 0.0057, 0.7818]], "relaxed_in": "r²SCAN+U+rVV10 (U = 3 eV on Cu)", "starting_structure": "a calculated one from the Alexandria database"}, "ground_state": {"method": "r²SCAN+U+rVV10", "program": "dft", "energy_above_hull_meV_per_atom": 49}, "notes_on_the_results": {"notes": ["By their coarse meshes of k-points, the list's energies can be several meV off.", "The runs in the list of orders had another structure, spin state or filling of the orbitals than the ground state, so their energies don't measure the coupling of its spins.", "The crystal's relaxation began in space group C2/m with 9 atoms in the primitive cell, and didn't keep that symmetry.", "Spins are parallel out to 2.88 Å, and opposed in half of the Cu–Cu pairs at 3.47 Å and in all at 4.18 Å. The spins form (011) layers 2.2 to 3.2 Å apart, two up and two down. The pairs that Cl bridges at over 140° are Cu–Cl–Cu at 5.40 Å (180°), half opposed.", "This is the lowest state found from 25 collinear starts. The list's distances and energies, per Cu, are from rougher runs with fewer k-points, on one structure from earlier in the search, far from the final one. With the two compared states relaxed and with the full k-points, this state lies 6.2 meV per Cu below parallel spins. The list leaves out further states, from +2.2 up.", "Parallel spins gain 47 meV per Cu by a distortion that changes the crystal's symmetry, to which an opposed order led, and the comparison allows for that.", "The electrons with a U may settle in several states, and this is the lowest that a search found in this cell. The orbitals with a U have less symmetry than the starting structure, and the atoms were free to follow.", "Where a spin is spread over several atoms, as here, the gap in r²SCAN+U+rVV10 was mostly from a tenth to nearly all of HSE06's in our tests."]}}